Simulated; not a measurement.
{"material": "amorphous Ge₀.₈Si₀.₂O₂ on Si", "family": "amorphous insulators on silicon, germanium and other cubic channels", "design": {"channel": "Si", "host": "Ge", "guest": "Si", "share": 0.2, "nitrogen": 0}, "what": "one periodic stack of amorphous Ge₀.₈Si₀.₂O₂ and Si(001), with two interfaces", "formula": "Ge32O96Si96", "method": "A stack is periodic, with two abrupt interfaces on Si(001), and has no native oxide, interlayer, hydrogen or fixed charge. The insulator has just enough extra anions to take the electrons of the faces' cut bonds. The insulator was melted and quenched between the faces by the learned potential PET-MAD, with every mass set to 25 u, under restraints that keep the channel whole, its back bonds free of anions, the anions apart and the film unpolarised. Then r²SCAN relaxed it for up to about eight steps at one k-point, with the channel's inner planes held, and lined up the two sides by the potentials at their atoms. The insulator's edges are medians over 6 cells of the glass alone, which PET-MAD quenched and r²SCAN relaxed. They are from PBE0 with 1/ε∞ of exact exchange, in one snapshot of PET-MAD's zero-point and 300 K vibrations. The channel's edges are HSE06's at r²SCAN's lattice, with the valence edge raised as spin–orbit coupling raises r²SCAN's. The code is our DFT code, but for the channel's lattice and spin–orbit shift and the glass's ε∞, which are VASP's.", "check_against_measurements": {"summary": "This method failed its check, against internal photoemission from one group on 12 channels and photoemission from seven groups on silicon. Between channels, a change in the insulator's conduction edge over the channel's valence edge was 0.68 eV off (root mean square), where 0.5 was allowed and predicting no change gives 0.70. A change of insulator was 0.69 eV off for electrons, against 0.64, and 0.87 for holes, against 0.92. Without silica, both were about twice as far off as predicting no change. Against internal photoemission, the conduction edges of insulators other than silica lay 0.5 eV too low on silicon, on average, and 0.5 eV too high on germanium. Barriers for holes were 0.7 eV too high on average, and Al₂O₃'s and HfO₂'s on silicon 0.9 to 2.3 eV too high. Nine of the alloy channels weren't compared, SiGe among them. The channel's gap, which the barrier for electrons subtracts, is unchecked, as are the density, the permittivity and the bonds.", "properties": {}}, "caveats": ["The potential feels no long-range field, and it sets where the ions near the interface end up, and so the interface's dipole. Melting eight pairs again in r²SCAN moved their mean barriers by up to 0.7 eV, and the standard errors leave that out.", "A stack has a gap if r²SCAN gives it over 0.3 eV at its one k-point. The others are averaged in, and the mean is unsound if they are the majority.", "By our own rule, a cell is partly crystallised if its cations' strongest Bragg peak is over half a perfect crystal's. Glassy ones have 0.15 to 0.4 of it, and some lie between.", "The hybrid's gaps of these glasses can miss those of real films by about 2 eV either way. Silica's is 9.9 eV against a measured 8.9 (Afanas'ev and Stesmans, 2000)."], "this_stack": {"electron_barrier_ev": null, "hole_barrier_ev": null, "r2scan_gap_at_one_k_point_ev": 0.269}, "mean_of_all_stacks": {"electron_barrier_ev": null, "hole_barrier_ev": null, "percent_with_a_gap": 40.0}, "partly_crystallised": false, "strongest_bragg_peak_of_the_cations": 0.277, "mean_atom_of_the_channel_faces": {"bonds_to_insulator_anions": 2.25, "bonds_to_insulator_cations": 0.0, "bonds_along_the_face": 0.0, "share_with_under_four_bonds": 0.0}, "largest_force_left_ev_angstrom": 0.027, "quench_ps": 14.4, "structure_from_learned_potential": {"lattice_angstrom": [[10.88, 0.0, 0.0], [0.0, 10.88, 0.0], [0.0, 0.0, 32.399]], "sites_fractional": [["Si", 0.0198, 0.0207, 0.4125], ["Si", 0.2271, 0.2246, 0.4251], ["Si", 0.9386, 0.4976, 0.4372], ["Si", 0.2749, 0.7883, 0.4212], ["Si", 0.4903, 0.9883, 0.4253], ["Si", 0.7808, 0.2599, 0.4175], ["Si", 0.5198, 0.5187, 0.4209], ["Si", 0.7624, 0.6712, 0.4351], ["Si", 0.1374, 0.3687, 0.3784], ["Si", 0.3794, 0.1281, 0.3811], ["Si", 0.1327, 0.8772, 0.3755], ["Si", 0.3758, 0.6304, 0.3814], ["Si", 0.6283, 0.3731, 0.3804], ["Si", 0.8813, 0.1297, 0.3721], ["Si", 0.612, 0.893, 0.3749], ["Si", 0.8817, 0.6159, 0.3769], ["Si", 0.0083, 0.2572, 0.3344], ["Si", 0.2561, 0.0056, 0.3355], ["Si", 0.0027, 0.7498, 0.3365], ["Si", 0.253, 0.504, 0.338], ["Si", 0.5017, 0.2518, 0.3376], ["Si", 0.7515, 0.0015, 0.335], ["Si", 0.4997, 0.7502, 0.3367], ["Si", 0.7493, 0.4964, 0.3359], ["Si", 0.125, 0.125, 0.2938], ["Si", 0.375, 0.375, 0.2938], ["Si", 0.125, 0.625, 0.2938], ["Si", 0.375, 0.875, 0.2938], ["Si", 0.625, 0.125, 0.2938], ["Si", 0.875, 0.375, 0.2938], ["Si", 0.625, 0.625, 0.2938], ["Si", 0.875, 0.875, 0.2938], ["Si", 0.0, 0.0, 0.2518], ["Si", 0.25, 0.25, 0.2518], ["Si", 0.0, 0.5, 0.2518], ["Si", 0.25, 0.75, 0.2518], ["Si", 0.5, 0.0, 0.2518], ["Si", 0.75, 0.25, 0.2518], ["Si", 0.5, 0.5, 0.2518], ["Si", 0.75, 0.75, 0.2518], ["Si", 0.125, 0.375, 0.2099], ["Si", 0.375, 0.125, 0.2099], ["Si", 0.125, 0.875, 0.2099], ["Si", 0.375, 0.625, 0.2099], ["Si", 0.625, 0.375, 0.2099], ["Si", 0.875, 0.125, 0.2099], ["Si", 0.625, 0.875, 0.2099], ["Si", 0.875, 0.625, 0.2099], ["Si", 0.0, 0.25, 0.1679], ["Si", 0.25, 0.0, 0.1679], ["Si", 0.0, 0.75, 0.1679], ["Si", 0.25, 0.5, 0.1679], ["Si", 0.5, 0.25, 0.1679], ["Si", 0.75, 0.0, 0.1679], ["Si", 0.5, 0.75, 0.1679], ["Si", 0.75, 0.5, 0.1679], ["Si", 0.125, 0.125, 0.1259], ["Si", 0.375, 0.375, 0.1259], ["Si", 0.125, 0.625, 0.1259], ["Si", 0.375, 0.875, 0.1259], ["Si", 0.625, 0.125, 0.1259], ["Si", 0.875, 0.375, 0.1259], ["Si", 0.625, 0.625, 0.1259], ["Si", 0.875, 0.875, 0.1259], ["Si", 0.9939, 0.005, 0.0864], ["Si", 0.2488, 0.2474, 0.0839], ["Si", 0.9972, 0.5015, 0.0841], ["Si", 0.2556, 0.7444, 0.085], ["Si", 0.5032, 0.0001, 0.0812], ["Si", 0.7461, 0.2533, 0.0808], ["Si", 0.5074, 0.4952, 0.0811], ["Si", 0.7431, 0.7567, 0.0851], ["Si", 0.1151, 0.3689, 0.0436], ["Si", 0.3618, 0.1117, 0.042], ["Si", 0.1278, 0.8788, 0.05], ["Si", 0.3734, 0.6165, 0.0413], ["Si", 0.6385, 0.3834, 0.0313], ["Si", 0.8617, 0.1143, 0.0436], ["Si", 0.6309, 0.8776, 0.0376], ["Si", 0.8689, 0.6329, 0.0459], ["Si", 0.9994, 0.2259, 0.004], ["Si", 0.207, 0.0188, 0.0025], ["Si", 0.9913, 0.7682, 0.0105], ["Si", 0.268, 0.4595, 0.0034], ["Si", 0.5071, 0.3129, 0.976], ["Si", 0.7644, 0.9212, 0.9785], ["Si", 0.5081, 0.7347, 0.0005], ["Si", 0.7431, 0.5596, 0.9917], ["O", 0.939, 0.736, 0.602], ["O", 0.2661, 0.2489, 0.4727], ["O", 0.7542, 0.0866, 0.8257], ["O", 0.7342, 0.0555, 0.9579], ["O", 0.0338, 0.7397, 0.6765], ["O", 0.0849, 0.6477, 0.531], ["Ge", 0.0695, 0.7936, 0.6258], ["O", 0.4403, 0.652, 0.786], ["O", 0.975, 0.5795, 0.8159], ["O", 0.0503, 0.6769, 0.9756], ["O", 0.3157, 0.1882, 0.8461], ["Si", 0.1341, 0.6184, 0.9392], ["O", 0.5987, 0.3472, 0.6505], ["O", 0.7371, 0.6798, 0.5529], ["O", 0.1998, 0.1254, 0.5538], ["O", 0.5645, 0.2595, 0.4824], ["O", 0.0965, 0.9512, 0.6127], ["O", 0.1137, 0.3718, 0.8391], ["O", 0.1951, 0.6952, 0.6143], ["Ge", 0.1254, 0.9393, 0.8309], ["O", 0.2396, 0.6123, 0.6982], ["Ge", 0.3067, 0.6394, 0.6493], ["O", 0.6144, 0.6353, 0.9872], ["O", 0.5605, 0.3536, 0.7712], ["O", 0.0703, 0.4882, 0.46], ["O", 0.0843, 0.466, 0.6504], ["O", 0.9933, 0.8022, 0.9117], ["O", 0.5481, 0.39, 0.9345], ["O", 0.8191, 0.5849, 0.9476], ["O", 0.4536, 0.4611, 0.4609], ["Ge", 0.8481, 0.7242, 0.9195], ["O", 0.8489, 0.8405, 0.795], ["Ge", 0.0707, 0.0944, 0.5867], ["O", 0.5389, 0.5661, 0.6999], ["Si", 0.7598, 0.2116, 0.8542], ["Ge", 0.2144, 0.287, 0.8704], ["O", 0.753, 0.1682, 0.4553], ["Ge", 0.7394, 0.3372, 0.6256], ["O", 0.285, 0.5588, 0.5074], ["O", 0.1222, 0.2104, 0.9048], ["Ge", 0.3717, 0.5317, 0.8126], ["Ge", 0.2434, 0.2597, 0.5269], ["O", 0.0805, 0.7874, 0.8248], ["O", 0.9488, 0.2678, 0.9582], ["Ge", 0.5952, 0.6926, 0.7912], ["O", 0.6162, 0.7945, 0.8322], ["Ge", 0.1306, 0.504, 0.5103], ["O", 0.7594, 0.8127, 0.4501], ["Ge", 0.021, 0.2009, 0.759], ["O", 0.4391, 0.6017, 0.92], ["Si", 0.6615, 0.5601, 0.5693], ["O", 0.5626, 0.6165, 0.602], ["Ge", 0.2295, 0.7119, 0.5144], ["O", 0.524, 0.8805, 0.584], ["O", 0.3966, 0.803, 0.876], ["O", 0.7451, 0.0059, 0.5078], ["Ge", 0.0974, 0.5299, 0.8474], ["O", 0.3154, 0.8106, 0.5433], ["O", 0.774, 0.9351, 0.5892], ["O", 0.6656, 0.1702, 0.5423], ["O", 0.9976, 0.5159, 0.7267], ["O", 0.9067, 0.8808, 0.9903], ["O", 0.6489, 0.2035, 0.8874], ["Ge", 0.0281, 0.3171, 0.6597], ["O", 0.1861, 0.9562, 0.8799], ["Ge", 0.9274, 0.7327, 0.8269], ["O", 0.6366, 0.7649, 0.7449], ["Si", 0.6886, 0.4101, 0.7875], ["Ge", 0.4137, 0.9452, 0.5487], ["O", 0.9639, 0.9667, 0.4546], ["O", 0.3871, 0.1791, 0.7625], ["O", 0.7879, 0.3824, 0.7501], ["Ge", 0.0852, 0.9338, 0.9213], ["O", 0.4108, 0.3432, 0.7058], ["O", 0.7871, 0.6044, 0.6924], ["Ge", 0.6486, 0.6847, 0.6987], ["O", 0.4707, 0.9956, 0.8167], ["O", 0.9419, 0.0976, 0.5547], ["O", 0.8868, 0.2303, 0.8795], ["O", 0.3722, 0.496, 0.6365], ["Ge", 0.5395, 0.7673, 0.6206], ["O", 0.0482, 0.2398, 0.7052], ["Ge", 0.5124, 0.8952, 0.856], ["O", 0.8824, 0.3604, 0.4332], ["Si", 0.6503, 0.1336, 0.4914], ["O", 0.2221, 0.9968, 0.7924], ["O", 0.738, 0.8239, 0.9404], ["O", 0.0675, 0.2251, 0.6186], ["O", 0.6866, 0.5585, 0.7944], ["O", 0.6212, 0.6243, 0.4336], ["O", 0.9928, 0.0288, 0.8321], ["Ge", 0.8455, 0.9071, 0.4831], ["O", 0.8441, 0.5814, 0.4655], ["Ge", 0.7826, 0.0864, 0.5682], ["O", 0.4408, 0.7992, 0.9605], ["O", 0.557, 0.9702, 0.9008], ["Ge", 0.8368, 0.7995, 0.5676], ["O", 0.3067, 0.3827, 0.8997], ["O", 0.3837, 0.3267, 0.5411], ["O", 0.7545, 0.4607, 0.5918], ["Ge", 0.497, 0.3833, 0.5065], ["O", 0.8232, 0.7007, 0.8671], ["O", 0.1155, 0.1339, 0.9953], ["Si", 0.4234, 0.3221, 0.755], ["O", 0.2005, 0.7624, 0.4636], ["O", 0.5914, 0.4881, 0.5325], ["O", 0.3286, 0.4117, 0.7799], ["Ge", 0.4833, 0.4412, 0.6712], ["Ge", 0.348, 0.0909, 0.805], ["O", 0.7853, 0.1904, 0.6132], ["O", 0.5081, 0.1685, 0.9605], ["O", 0.3687, 0.3536, 0.9897], ["Ge", 0.8493, 0.4723, 0.712], ["Ge", 0.0839, 0.5886, 0.6881], ["O", 0.2308, 0.7216, 0.9244], ["O", 0.6556, 0.7886, 0.6576], ["O", 0.4094, 0.761, 0.6523], ["O", 0.3842, 0.8856, 0.4345], ["O", 0.2066, 0.5078, 0.961], ["Si", 0.9791, 0.1906, 0.9161], ["O", 0.1216, 0.1205, 0.4275], ["O", 0.1203, 0.3629, 0.535], ["O", 0.0603, 0.5623, 0.8995], ["O", 0.919, 0.8302, 0.5225], ["O", 0.486, 0.4746, 0.8471], ["Ge", 0.8676, 0.0029, 0.7989], ["Ge", 0.6115, 0.0989, 0.9259], ["O", 0.8603, 0.3677, 0.6661], ["O", 0.7384, 0.3339, 0.8267], ["O", 0.2441, 0.5913, 0.8377], ["O", 0.9694, 0.0443, 0.9253], ["Si", 0.3778, 0.7358, 0.9199], ["Ge", 0.4478, 0.4567, 0.8993], ["O", 0.9061, 0.076, 0.7527], ["O", 0.1996, 0.9412, 0.9596], ["O", 0.5492, 0.0356, 0.468]]}, "structure_after_r2scan": {"lattice_angstrom": [[10.88, 0.0, 0.0], [0.0, 10.88, 0.0], [0.0, 0.0, 32.399]], "sites_fractional": [["Si", 0.0156, 0.0187, 0.4121], ["Si", 0.2161, 0.2255, 0.4236], ["Si", 0.9394, 0.4943, 0.4353], ["Si", 0.2753, 0.7835, 0.42], ["Si", 0.4901, 0.9796, 0.4226], ["Si", 0.7764, 0.2595, 0.4165], ["Si", 0.5142, 0.5155, 0.4199], ["Si", 0.7567, 0.6677, 0.4366], ["Si", 0.1228, 0.3784, 0.3801], ["Si", 0.3756, 0.1268, 0.3814], ["Si", 0.1315, 0.8767, 0.376], ["Si", 0.3748, 0.6288, 0.38], ["Si", 0.6245, 0.3715, 0.3801], ["Si", 0.8768, 0.1271, 0.3721], ["Si", 0.6256, 0.8751, 0.3773], ["Si", 0.8747, 0.622, 0.3765], ["Si", 0.0059, 0.2554, 0.3346], ["Si", 0.2546, 0.0043, 0.3355], ["Si", 0.0018, 0.7504, 0.3364], ["Si", 0.25, 0.5009, 0.3377], ["Si", 0.4993, 0.2495, 0.3373], ["Si", 0.7479, 0.9979, 0.335], ["Si", 0.5, 0.7506, 0.3362], ["Si", 0.7474, 0.4961, 0.3361], ["Si", 0.125, 0.125, 0.2938], ["Si", 0.375, 0.375, 0.2938], ["Si", 0.125, 0.625, 0.2938], ["Si", 0.375, 0.875, 0.2938], ["Si", 0.625, 0.125, 0.2938], ["Si", 0.875, 0.375, 0.2938], ["Si", 0.625, 0.625, 0.2938], ["Si", 0.875, 0.875, 0.2938], ["Si", 0.0, 0.0, 0.2518], ["Si", 0.25, 0.25, 0.2518], ["Si", 0.0, 0.5, 0.2518], ["Si", 0.25, 0.75, 0.2518], ["Si", 0.5, 0.0, 0.2518], ["Si", 0.75, 0.25, 0.2518], ["Si", 0.5, 0.5, 0.2518], ["Si", 0.75, 0.75, 0.2518], ["Si", 0.125, 0.375, 0.2099], ["Si", 0.375, 0.125, 0.2099], ["Si", 0.125, 0.875, 0.2099], ["Si", 0.375, 0.625, 0.2099], ["Si", 0.625, 0.375, 0.2099], ["Si", 0.875, 0.125, 0.2099], ["Si", 0.625, 0.875, 0.2099], ["Si", 0.875, 0.625, 0.2099], ["Si", 0.0, 0.25, 0.1679], ["Si", 0.25, 0.0, 0.1679], ["Si", 0.0, 0.75, 0.1679], ["Si", 0.25, 0.5, 0.1679], ["Si", 0.5, 0.25, 0.1679], ["Si", 0.75, 0.0, 0.1679], ["Si", 0.5, 0.75, 0.1679], ["Si", 0.75, 0.5, 0.1679], ["Si", 0.125, 0.125, 0.1259], ["Si", 0.375, 0.375, 0.1259], ["Si", 0.125, 0.625, 0.1259], ["Si", 0.375, 0.875, 0.1259], ["Si", 0.625, 0.125, 0.1259], ["Si", 0.875, 0.375, 0.1259], ["Si", 0.625, 0.625, 0.1259], ["Si", 0.875, 0.875, 0.1259], ["Si", 0.9931, 0.0072, 0.0865], ["Si", 0.2461, 0.2508, 0.084], ["Si", 0.9964, 0.5029, 0.0846], ["Si", 0.2585, 0.7428, 0.0857], ["Si", 0.5055, 0.9986, 0.0816], ["Si", 0.7486, 0.2499, 0.0798], ["Si", 0.5093, 0.4948, 0.0807], ["Si", 0.7418, 0.7576, 0.0853], ["Si", 0.1133, 0.3725, 0.0431], ["Si", 0.3568, 0.1067, 0.0445], ["Si", 0.1304, 0.8786, 0.0529], ["Si", 0.3749, 0.617, 0.0414], ["Si", 0.6408, 0.3825, 0.0305], ["Si", 0.8588, 0.1063, 0.0404], ["Si", 0.6276, 0.8762, 0.0374], ["Si", 0.8689, 0.6344, 0.0463], ["Si", 0.9992, 0.2269, 0.0053], ["Si", 0.2026, 0.0187, 0.0038], ["Si", 0.9972, 0.7685, 0.0125], ["Si", 0.2704, 0.4606, 0.0047], ["Si", 0.5053, 0.3128, 0.976], ["Si", 0.7762, 0.9455, 0.987], ["Si", 0.5082, 0.7344, 0.0003], ["Si", 0.7419, 0.5625, 0.993], ["O", 0.9161, 0.7275, 0.6014], ["O", 0.2541, 0.2549, 0.4716], ["O", 0.7552, 0.0855, 0.8281], ["O", 0.7319, 0.0706, 0.9605], ["O", 0.0203, 0.7358, 0.6736], ["O", 0.0759, 0.6468, 0.5301], ["Ge", 0.0509, 0.7854, 0.6221], ["O", 0.4323, 0.6493, 0.7858], ["O", 0.9642, 0.5853, 0.8203], ["O", 0.0591, 0.6769, 0.9781], ["O", 0.3069, 0.1909, 0.8457], ["Si", 0.1381, 0.6204, 0.9402], ["O", 0.5831, 0.3438, 0.6479], ["O", 0.7188, 0.678, 0.5503], ["O", 0.1878, 0.1175, 0.5516], ["O", 0.548, 0.258, 0.4797], ["O", 0.0795, 0.9425, 0.6095], ["O", 0.107, 0.3757, 0.8395], ["O", 0.1737, 0.6832, 0.6107], ["Ge", 0.126, 0.9405, 0.8332], ["O", 0.222, 0.6021, 0.6943], ["Ge", 0.2882, 0.6312, 0.6452], ["O", 0.6106, 0.6324, 0.9862], ["O", 0.5495, 0.3528, 0.7694], ["O", 0.0661, 0.4813, 0.4617], ["O", 0.0638, 0.4592, 0.647], ["O", 0.9926, 0.8031, 0.9147], ["O", 0.5396, 0.3958, 0.9351], ["O", 0.8186, 0.595, 0.9495], ["O", 0.4358, 0.461, 0.4585], ["Ge", 0.8411, 0.7403, 0.9243], ["O", 0.8479, 0.8444, 0.7969], ["Ge", 0.0568, 0.0861, 0.5833], ["O", 0.516, 0.5634, 0.6973], ["Si", 0.7548, 0.2135, 0.8547], ["Ge", 0.2071, 0.2897, 0.8707], ["O", 0.7448, 0.172, 0.4554], ["Ge", 0.7203, 0.3314, 0.6209], ["O", 0.2767, 0.5495, 0.5115], ["O", 0.1156, 0.2138, 0.9052], ["Ge", 0.3628, 0.5276, 0.8115], ["Ge", 0.2302, 0.255, 0.5255], ["O", 0.0749, 0.7901, 0.8291], ["O", 0.9465, 0.2704, 0.9596], ["Ge", 0.5872, 0.6885, 0.7896], ["O", 0.6085, 0.795, 0.829], ["Ge", 0.1199, 0.4989, 0.512], ["O", 0.7455, 0.8029, 0.457], ["Ge", 0.0105, 0.2033, 0.7564], ["O", 0.4437, 0.6096, 0.9116], ["Si", 0.6433, 0.5576, 0.5662], ["O", 0.5466, 0.6145, 0.5998], ["Ge", 0.2231, 0.7044, 0.5133], ["O", 0.508, 0.8841, 0.5824], ["O", 0.3927, 0.8209, 0.8762], ["O", 0.7408, 0.0079, 0.5069], ["Ge", 0.0914, 0.5338, 0.849], ["O", 0.3078, 0.8018, 0.5437], ["O", 0.7586, 0.9318, 0.5876], ["O", 0.6471, 0.1664, 0.54], ["O", 0.9762, 0.515, 0.723], ["O", 0.9199, 0.8838, 0.9921], ["O", 0.6429, 0.2067, 0.8875], ["Ge", 0.0087, 0.3099, 0.6556], ["O", 0.18, 0.9642, 0.8826], ["Ge", 0.9206, 0.7395, 0.8315], ["O", 0.6302, 0.7544, 0.7424], ["Si", 0.6785, 0.4065, 0.786], ["Ge", 0.4019, 0.9394, 0.5436], ["O", 0.9589, 0.9531, 0.4527], ["O", 0.3767, 0.1785, 0.7619], ["O", 0.7748, 0.3794, 0.7476], ["Ge", 0.0792, 0.937, 0.9237], ["O", 0.3992, 0.3378, 0.7038], ["O", 0.7626, 0.5911, 0.6856], ["Ge", 0.6298, 0.6781, 0.6953], ["O", 0.4788, 0.0127, 0.8188], ["O", 0.9279, 0.0963, 0.5523], ["O", 0.8804, 0.2357, 0.8806], ["O", 0.355, 0.4878, 0.6331], ["Ge", 0.5195, 0.7659, 0.6174], ["O", 0.0263, 0.2396, 0.7025], ["Ge", 0.5157, 0.9011, 0.8553], ["O", 0.8759, 0.3597, 0.4332], ["Si", 0.6368, 0.1349, 0.4887], ["O", 0.2311, 0.9847, 0.7953], ["O", 0.7415, 0.841, 0.9488], ["O", 0.0574, 0.2122, 0.6176], ["O", 0.6776, 0.5542, 0.7941], ["O", 0.6183, 0.6125, 0.4367], ["O", 0.9985, 0.0374, 0.8297], ["Ge", 0.8402, 0.905, 0.483], ["O", 0.8462, 0.5789, 0.4648], ["Ge", 0.7668, 0.0798, 0.5636], ["O", 0.4404, 0.796, 0.9597], ["O", 0.577, 0.9656, 0.8997], ["Ge", 0.8197, 0.7956, 0.5658], ["O", 0.3005, 0.3828, 0.9007], ["O", 0.3721, 0.3179, 0.54], ["O", 0.7365, 0.4581, 0.5887], ["Ge", 0.4775, 0.3805, 0.5035], ["O", 0.8133, 0.7198, 0.8714], ["O", 0.1155, 0.1353, 0.9949], ["Si", 0.4124, 0.3209, 0.7531], ["O", 0.2007, 0.7522, 0.4623], ["O", 0.5719, 0.4849, 0.5303], ["O", 0.3179, 0.4125, 0.7772], ["Ge", 0.4664, 0.4364, 0.6681], ["Ge", 0.3466, 0.0926, 0.8058], ["O", 0.7682, 0.1852, 0.6095], ["O", 0.5017, 0.1694, 0.959], ["O", 0.3671, 0.3486, 0.9923], ["Ge", 0.8308, 0.4649, 0.7073], ["Ge", 0.0656, 0.5829, 0.6842], ["O", 0.2319, 0.7227, 0.923], ["O", 0.6316, 0.787, 0.656], ["O", 0.3872, 0.7554, 0.648], ["O", 0.3839, 0.879, 0.4352], ["O", 0.2175, 0.5124, 0.9613], ["Si", 0.9729, 0.1946, 0.9171], ["O", 0.1121, 0.1201, 0.43], ["O", 0.1092, 0.3578, 0.5373], ["O", 0.0618, 0.5613, 0.9017], ["O", 0.9126, 0.8329, 0.5241], ["O", 0.4745, 0.4609, 0.8449], ["Ge", 0.8674, 0.0058, 0.7998], ["Ge", 0.6122, 0.0993, 0.9263], ["O", 0.8416, 0.3594, 0.6622], ["O", 0.7314, 0.3303, 0.8246], ["O", 0.238, 0.5919, 0.837], ["O", 0.963, 0.0476, 0.9259], ["Si", 0.3781, 0.7403, 0.9179], ["Ge", 0.4416, 0.457, 0.898], ["O", 0.8962, 0.0794, 0.7528], ["O", 0.1948, 0.9384, 0.9616], ["O", 0.5446, 0.0313, 0.4659]]}, "definitions": "The barrier for holes is the channel's valence edge less the insulator's, and that for electrons is the insulator's conduction edge less the channel's. By our own rule, the glass's valence edge passes over one filled level for every 20 anions, which in oxides usually puts it 0.2 to 0.7 eV under the highest, and with nitrogen can put it further. Its conduction edge passes over up to as many empty levels that are spread over fewer than ten atoms.", "notes_on_the_results": {"why_null": "Most of this design's stacks have no gap, so charge can cross their interfaces and pin the line-up. The mean barriers are left null, as are those of each stack with no gap."}, "run_times": ["r²SCAN and HSE06 on the channel's crystal in our DFT code (8 atoms): 26 s on 16 vCPUs (Intel Xeon).", "melt, quench and vibrations of the glass with PET-MAD, 6 runs (120 atoms): 2,340 to 3,196 s each on 4 vCPUs (AMD EPYC).", "r²SCAN relaxation of the glass in our DFT code, 6 runs (120 atoms): 107 to 389 s each on 16 vCPUs (AMD EPYC, Intel Xeon).", "levels of the glass in our DFT code, once with HSE06 and twice with dielectric-dependent PBE0, 6 runs (120 atoms): 426 to 855 s each on 16 vCPUs (AMD EPYC, Intel Xeon).", "melt and quench of the insulator on the channel with PET-MAD, 10 runs (224 atoms): 963 to 1,662 s each on 16 vCPUs (AMD EPYC, Intel Xeon).", "r²SCAN relaxation of the stack in our DFT code, 10 runs (224 atoms): 125 to 294 s each on 16 vCPUs (AMD EPYC, Intel Xeon)."]}